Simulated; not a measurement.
{"formula": "Zr2FeP", "space_group": "P2_1/m", "property": "electric field gradients and quadrupole couplings", "method": {"name": "r²SCAN", "program": "dft", "known_error": "In our tests on 74 crystals, none a known magnet or with a U, 83 quadrupole couplings lay typically 10% from the measured ones, but small ones can be far off, and in four salts with nearly degenerate d orbitals Fe's Mössbauer splittings were mostly 1.6 to 3 times too large."}, "notes": ["The gradients are for atoms at rest. Vzz is the tensor's principal value of largest size. A coupling is the size of eQVzz/h, for the isotope's tabulated quadrupole moment Q (Stone, IAEA, INDC(NDS)-0833, 2021). A site's number counts its element's sites in the structure's order.", "The gradients are those of the magnetic state, whose order, uneven filling of the orbitals or slight distortion can give a site a gradient or an asymmetry that the structure's symmetry forbids. Where it makes a site's atoms differ, the largest is given. An NQR line leaves out the hyperfine field of that order, which would split it.", "The remaining notes are on the crystal's structure and ground state.", "r²SCAN puts the magnetic metals Cr, Fe and Co too low in energy beside many of their compounds, so one that has been made can seem unstable, most of all where that element is among its competing phases.", "r²SCAN can give a metal moments that are too large, or that the real one lacks, and can choose the wrong order."], "caution": "Some of these results are doubtful; see the notes after them.", "values": {"sites": {"Zr1": {"Vzz_1e21_V_per_m2": 3.97, "asymmetry": 0.41, "Vzz_axis": "towards a neighbouring P", "isotope": "91Zr", "quadrupole_coupling_size_MHz": 16.9, "highest_NQR_line_MHz": 4.91}, "Zr2": {"Vzz_1e21_V_per_m2": -4.14, "asymmetry": 0.5, "Vzz_axis": "at 64° to its shortest bond (to P)", "isotope": "91Zr", "quadrupole_coupling_size_MHz": 17.6, "highest_NQR_line_MHz": 5.06}, "Fe": {"Vzz_1e21_V_per_m2": 4.39, "asymmetry": 0.46}, "P": {"Vzz_1e21_V_per_m2": -0.71, "asymmetry": 0.73}}}, "structure": {"cell": {"a": 5.326, "b": 3.599, "c": 7.604, "beta": 109.69}, "sites": [["Zr", "2e", 0.2135, 0.25, 0.4257], ["Zr", "2e", 0.7178, 0.25, 0.931], ["Fe", "2e", 0.1287, 0.25, 0.7836], ["P", "2e", 0.6379, 0.25, 0.2861]], "relaxed_in": "r²SCAN", "starting_structure": "a calculated one from the Alexandria database"}, "ground_state": {"method": "r²SCAN", "program": "dft", "energy_above_hull_meV_per_atom": 124, "magnetic_order": "antiferromagnetic"}, "notes_on_the_results": {"notes": ["At Fe and P, a coarser mesh of k-points may change the gradient by up to a quarter, or by 0.04 × 10²¹ V/m² where it is small."]}, "run_times": {"this_property": ["r²SCAN single point with electric field gradients, 2 runs (8 atoms, spin-polarised): 3.0 min (1,350 k-points) and 8.0 min (2,888 k-points) on 16 vCPUs (Intel Xeon)."]}}